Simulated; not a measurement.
{"material": "YRh on c-BN(001)", "family": "contacts to nitride semiconductors", "design": {"semiconductor": "c-BN", "face": "(001)", "contact": "YRh"}, "name": "YRh on c-BN(001)", "semiconductor": "c-BN", "semiconductor_face": "(001)", "contact": "YRh", "contact_structure": "relaxed from COD 2310893", "contact_space_group": "Pm-3m", "spin": "none, so any magnetic order is left out", "terminating_element": null, "segregated_element": null, "method": "Periodic cells of alternating semiconductor and contact, each with two interfaces and its own orientation of the contact, which takes the strain. The learned potential PET-MAD chose each cell's endings and arrangement. Our DFT code then relaxed all but the semiconductor's middle in r²SCAN (PAW, 480 eV). A barrier joins r²SCAN's Fermi level to the bulk's HSE06 band edges through the electrostatic potential in that middle, with spin–orbit coupling in the valence edge. It and the interface energy are means of the cell's two interfaces. The interface energy is against the bulk semiconductor and the strained contact, whose strain energy is the learned potential's, at the chemical potentials given, which are in the middle of any range that is left free, and against the pure element for any added atoms. That with no reservoir has each cell at the potentials that favour it least, of those that the two crystals allow. A relaxation has settled once its forces are under 0.12 eV/Å and the next step promises under 0.03 eV, or once they are under 0.35 eV/Å and two steps have gained under 0.03 eV.", "check_against_measurements": {"summary": "This method failed its comparison with measurements on such contacts. Against published electron barriers of 13 contacts on GaN and AlN, it was 1.16 eV off (root mean square), though studies of n-type and p-type layers differ by more than that among themselves. Within one study, the difference between two contacts was 1.00 eV off, which is worse than the 0.42 eV of predicting none. AlGaN₂, BN, most compounds and interface energies are unchecked. That comparison came before the search was made to favour stoichiometric faces, and a rerun of most of its cases was still worse than predicting none. The calculated gaps of GaN and AlN are 3.15 and 5.61 eV, against a measured 3.43 (Liu et al., MRS Proceedings) and 6.02 (Physical Review B 82, 075208, 2010). So these values are this method's, and aren't known to be a real contact's.", "properties": {}}, "notes": ["with one cell, the barrier is that of the arrangement found, and another search could give a different one", "every interface is clean and at 0 K; the search lets the outer 3 to 4 Å of each crystal mix, which for a reactive metal can take up most or all of the contact, as that may be only 11 Å thick", "the search is short and can miss the lowest arrangement, and the barriers have no image lowering or band bending", "the k-mesh is shifted to leave out the zone's centre, so states at a band's very edge aren't sampled; a negative barrier means that the Fermi level lies in the band, and its size is rough", "VASP supplied the band edges' small steps from the k-mesh to the true extrema, and the spin–orbit shift", "in choosing the cells, any more or less N than a stoichiometric face has was priced at whichever end of the semiconductor's range of chemical potentials favours it least"], "electron_barrier_eV": 3.4, "hole_barrier_eV": 2.38, "hse06_band_gap_eV": 5.78, "interface_energy_J_per_m2": 2.99, "interface_energy_with_no_reservoir_J_per_m2": 3.53, "values_are": "means over the cells", "cells_without_a_result": 0, "barrier_standard_error_eV": 0.39, "barrier_standard_error_is": "from the difference between a cell's two interfaces", "chemical_potentials_against_the_elements_eV": {"B": -1.32, "N": -1.32, "Y": -0.89, "Rh": -0.89}, "cells": [{"contact_face": "(100)", "contact_strains_percent": [5.8, 5.8], "area_angstrom2": 26.1, "formula": "B34N34Rh8Y10", "electron_barrier_eV": 3.4, "hole_barrier_eV": 2.38, "interface_energy_J_per_m2": 2.99, "rough_electron_barriers_at_the_semiconductors_upper_and_lower_faces_from_the_field_in_its_middle_eV": [3.01, 3.78], "k_mesh": [6, 6, 1], "largest_force_eV_per_angstrom": 0.168, "relaxation_settled": true, "thickest_mixed_layer_angstrom": 0.0, "contact_atoms": 18, "contact_atoms_over_3.6_angstrom_from_the_semiconductors": 12, "structure_from_the_learned_potential": {"lattice_angstrom": [[5.11, 0.0, 0.0], [0.0, 5.11, 0.0], [-1.137, 2.567, 31.012]], "species": ["Y", "Y", "Rh", "Rh", "Y", "Y", "B", "B", "N", "N", "N", "N", "B", "B", "B", "B", "N", "N", "N", "N", "B", "B", "B", "B", "N", "N", "N", "N", "B", "B", "B", "B", "N", "N", "N", "N", "B", "B", "B", "B", "N", "N", "N", "N", "B", "B", "B", "B", "N", "N", "N", "N", "B", "B", "B", "B", "N", "N", "N", "N", "B", "B", "B", "B", "N", "N", "N", "N", "B", "B", "B", "B", "N", "N", "Y", "Y", "Rh", "Rh", "Y", "Y", "Rh", "Rh", "Y", "Y", "Rh", "Rh"], "cartesian_positions_angstrom": [[2.544, 2.563, -11.371], [-0.012, 0.008, -11.366], [2.539, -0.001, -9.486], [5.094, 2.554, -9.486], [2.541, 2.552, -8.176], [5.096, 5.107, -8.175], [5.101, 2.556, -7.126], [2.546, 0.001, -7.127], [5.108, 1.335, -6.314], [2.553, 3.89, -6.314], [2.553, 1.223, -6.313], [5.108, 3.778, -6.312], [1.277, 1.278, -5.418], [1.277, 3.832, -5.418], [3.832, 1.278, -5.418], [3.832, 3.834, -5.418], [1.261, -0.001, -4.508], [3.816, 2.556, -4.508], [1.292, 2.554, -4.508], [3.847, 5.11, -4.508], [2.555, 2.555, -3.605], [2.555, 0.0, -3.612], [5.11, 2.555, -3.612], [5.11, 0.0, -3.605], [2.555, 3.832, -2.71], [2.555, 1.278, -2.71], [5.11, 3.832, -2.71], [5.11, 1.278, -2.71], [3.832, 1.278, -1.807], [3.832, 3.832, -1.807], [1.278, 1.278, -1.807], [1.278, 3.832, -1.807], [3.832, 2.555, -0.903], [3.832, 5.11, -0.903], [1.278, 2.555, -0.903], [1.278, 5.11, -0.903], [0.0, 0.0, 0.0], [0.0, 2.555, 0.0], [2.555, 0.0, 0.0], [2.555, 2.555, 0.0], [0.0, 1.278, 0.903], [0.0, 3.832, 0.903], [2.555, 1.278, 0.903], [2.555, 3.832, 0.903], [1.278, 3.832, 1.807], [1.278, 1.278, 1.807], [3.832, 3.832, 1.807], [3.832, 1.278, 1.807], [1.278, 5.11, 2.71], [1.278, 2.555, 2.71], [3.832, 5.11, 2.71], [3.832, 2.555, 2.71], [2.555, 2.549, 3.601], [2.556, 0.005, 3.602], [0.001, 2.544, 3.603], [0.001, 0.011, 3.603], [5.11, 3.832, 4.502], [2.555, 3.831, 4.502], [2.555, 1.278, 4.515], [-0.0, 1.277, 4.528], [1.258, 3.835, 5.381], [3.854, 3.83, 5.38], [3.822, 1.282, 5.426], [1.289, 1.272, 5.426], [1.275, 0.01, 6.323], [3.836, 2.547, 6.322], [3.816, 0.011, 6.328], [1.294, 2.541, 6.332], [2.544, 4.69, 6.949], [2.566, 2.971, 6.953], [0.045, 2.559, 7.356], [5.055, 5.102, 7.359], [5.101, 1.272, 8.171], [0.005, 3.832, 8.171], [1.211, 5.089, 9.692], [4.058, 2.565, 9.767], [1.383, 2.554, 11.556], [3.966, 0.004, 11.579], [1.408, 0.006, 13.086], [3.963, 2.561, 13.111], [3.966, 0.008, 14.818], [1.401, 2.563, 14.815], [1.408, 0.012, 16.39], [3.962, 2.567, 16.401], [3.962, 0.014, 18.136], [1.406, 2.569, 18.135]]}, "structure_relaxed_in_r2scan": {"lattice_angstrom": [[5.11, 0.0, 0.0], [0.0, 5.11, 0.0], [-1.145, 2.565, 30.913]], "species": ["Y", "Y", "Rh", "Rh", "Y", "Y", "B", "B", "N", "N", "N", "N", "B", "B", "B", "B", "N", "N", "N", "N", "B", "B", "B", "B", "N", "N", "N", "N", "B", "B", "B", "B", "N", "N", "N", "N", "B", "B", "B", "B", "N", "N", "N", "N", "B", "B", "B", "B", "N", "N", "N", "N", "B", "B", "B", "B", "N", "N", "N", "N", "B", "B", "B", "B", "N", "N", "N", "N", "B", "B", "B", "B", "N", "N", "Y", "Y", "Rh", "Rh", "Y", "Y", "Rh", "Rh", "Y", "Y", "Rh", "Rh"], "cartesian_positions_angstrom": [[2.538, 2.561, -11.353], [-0.016, 0.007, -11.35], [2.542, 0.003, -9.455], [5.097, 2.558, -9.456], [2.546, 2.557, -8.163], [5.101, 5.112, -8.162], [5.104, 2.557, -7.124], [2.55, 0.002, -7.123], [5.111, 1.338, -6.319], [2.555, 3.892, -6.318], [2.555, 1.222, -6.318], [5.11, 3.776, -6.318], [1.277, 1.28, -5.419], [1.277, 3.834, -5.418], [3.833, 1.276, -5.419], [3.832, 3.833, -5.418], [1.262, 0.003, -4.511], [3.818, 2.554, -4.513], [1.293, 2.557, -4.511], [3.846, 5.11, -4.511], [2.556, 2.555, -3.61], [2.554, -0.0, -3.615], [5.11, 2.555, -3.616], [5.109, 0.0, -3.61], [2.555, 3.832, -2.71], [2.555, 1.278, -2.71], [5.11, 3.832, -2.71], [5.11, 1.278, -2.71], [3.832, 1.278, -1.807], [3.832, 3.832, -1.807], [1.278, 1.278, -1.807], [1.278, 3.832, -1.807], [3.832, 2.555, -0.903], [3.832, 5.11, -0.903], [1.278, 2.555, -0.903], [1.278, 5.11, -0.903], [0.0, 0.0, 0.0], [0.0, 2.555, 0.0], [2.555, 0.0, 0.0], [2.555, 2.555, 0.0], [0.0, 1.278, 0.903], [0.0, 3.832, 0.903], [2.555, 1.278, 0.903], [2.555, 3.832, 0.903], [1.278, 3.832, 1.807], [1.278, 1.278, 1.807], [3.832, 3.832, 1.807], [3.832, 1.278, 1.807], [1.278, 5.11, 2.71], [1.278, 2.555, 2.71], [3.832, 5.11, 2.71], [3.832, 2.555, 2.71], [2.558, 2.555, 3.611], [2.553, 0.006, 3.613], [-0.003, 2.544, 3.612], [0.003, 0.012, 3.611], [5.114, 3.834, 4.505], [2.56, 3.834, 4.507], [2.556, 1.282, 4.522], [0.002, 1.278, 4.533], [1.257, 3.837, 5.398], [3.862, 3.83, 5.396], [3.826, 1.282, 5.446], [1.287, 1.277, 5.446], [1.27, 0.01, 6.332], [3.842, 2.551, 6.331], [3.825, 0.006, 6.329], [1.291, 2.551, 6.332], [2.551, 4.689, 6.972], [2.564, 2.979, 6.98], [0.055, 2.561, 7.35], [5.056, 5.107, 7.354], [5.112, 1.278, 8.173], [0.005, 3.834, 8.179], [1.135, 5.099, 9.698], [4.039, 2.563, 9.725], [1.411, 2.556, 11.56], [3.88, 0.012, 11.575], [1.376, 0.008, 13.062], [3.942, 2.565, 13.075], [3.955, 0.014, 14.791], [1.38, 2.565, 14.788], [1.4, 0.013, 16.332], [3.949, 2.569, 16.338], [3.952, 0.016, 18.06], [1.394, 2.569, 18.06]]}}], "notes_on_the_results": {"notes": ["the search could add or remove atoms at the chemical potentials given, as if from a reservoir, and the interface energy includes what that gained; had the two crystals been their only source, with pure elements left over, the same cells would give 3.53 J/m², or less if those elements reacted in turn"]}, "run_times": ["structure search with the learned potential PET-MAD, 3 runs (86 to 209 atoms): 417 to 1,755 s each on 16 vCPUs (AMD EPYC, Intel Xeon).", "r²SCAN relaxation in our DFT code (86 atoms): 84 s on 16 vCPUs (AMD EPYC).", "r²SCAN single point in our DFT code (86 atoms): 128 s on 16 vCPUs (AMD EPYC)."]}